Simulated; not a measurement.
{"material": "amorphous SiO₂/largely crystalline HfO₂ with an oxide layer of 50% Li and 50% Sn, at 3.6×10¹⁴ cations/cm²", "family": "thinner and thicker dipole layers between amorphous silica and largely crystalline hafnia", "design": {"dopant": "Sn", "codopant": "Li", "share": 50, "cations": 4}, "added_cations_1e14_per_cm2": {"Li": 1.81, "Sn": 1.81}, "method": "Learned potentials made this structure. NEP89 quenched the two films, and PET-MAD relaxed them, and then, with every mass set to 25 u, melted the middle of the stack at 5000 K, held it at 3200 K for 4.5 ps, cooled it to 1400 K in 9 ps and then to 100 K, and relaxed it. r²SCAN at 500 eV (PAW, Γ point, dipole correction) then relaxed it for up to 12 steps, towards 0.12 eV/Å. Atoms tagged 0 stayed where the potentials put them, and those tagged 2 moved as one body. The undoped stacks' and crystalline oxides' values were calculated beforehand in the DFT code, with the same PAW files. A threshold shift is the vacuum step of a blank, which is the same stack with a layer of HfO₂, less this stack's. The blank's layer has as many cations as this one. What HSE06 adds to the blank is taken from a blank with eight. No cell was tested for whether bonds still join the silica to the hafnia.", "check_against_measurements": "At this dose the method failed its check. With La, Al and Y, mean shifts from the blank were 0.165 V off, where predicting no shift gives 0.166, though the three came out in the measured order. From the stack with no layer, which wasn't the check's zero, they were 0.05 V off. The measured values were interpolated or scaled from other doses, and the other elements and quantities are unchecked at this one. No measured shift was compared for Li. No measured shift was compared for Sn.", "limits": "There is no silicon channel, gate metal or fixed charge, and the layer was put at the interface by hand. The potentials have no explicit long-range electrostatics. PET-MAD's energies favour large dipoles more than r²SCAN's do, so it probably exaggerates differences between layers. The slab's free faces can set its gap. The melt's height is fixed by an assumed volume for each oxide, which the added thickness mostly repeats.", "note": "This is one small glass. Its step scatters from glass to glass by 0.6 to 1.2 V, depending on the layer, so only the mean of many is a prediction. A state's shares are as the DFT code divides it among the atoms, and another division would give other shares.", "zero_of_the_shifts": "The blank only adds HfO₂ to HfO₂, which should shift nothing, yet its vacuum step lies 0.21 ± 0.05 V from that of the stack with no layer, for an unknown cause. So the zero of these shifts is unsure by about that much, and those from the blank were mostly more negative than the measured ones.", "threshold_shift_of_all_cells_V": {"mean": -0.306, "standard_error": 0.077, "cells": 124, "mean_from_the_stack_with_no_layer": -0.094}, "r2SCAN": {"vacuum_step_hafnia_less_silica_eV": -2.132, "slab_gap_eV": 0.595, "highest_filled_state_shares": {"O": 0.93, "Si": 0.05, "Hf": 0.0, "Li": 0.02, "Sn": 0.0}, "lowest_empty_state_shares": {"O": 0.54, "Si": 0.04, "Hf": 0.03, "Li": 0.0, "Sn": 0.39}, "threshold_shift_V": 1.133, "largest_force_left_eV_per_angstrom": 0.071, "dopants": {"Li": {"effective_coordination_number": 2.32, "oxygen_bond_angstrom": 1.825, "share_of_its_oxygens_on_Si": 1.0, "share_of_its_oxygens_on_Hf": 0.25}, "Sn": {"effective_coordination_number": 4.6, "oxygen_bond_angstrom": 1.999, "share_of_its_oxygens_on_Si": 0.6, "share_of_its_oxygens_on_Hf": 0.6}}, "Si_O_Si_bridges": 40, "oxygens_on_one_Si": 16, "O_O_bonds": 0}, "structure_from_the_learned_potentials": {"cell_angstrom": [10.5, 10.5, 27.0], "elements": "O O Si O O O O Si Si O O Si O O O Si O O Si Si Si O O Si O O O Si O O Si Si O O O O O Si Si O O O Si Si O O Si O O Si O O O O O O O O O Si O Si Si O O O O Si Si O O Si O Hf O Hf O Hf Hf O O Hf Hf O O O O Hf O O O O O O O Hf O Hf O Hf O Hf O O Hf O O Hf O O O Hf O Hf O O O O O Hf O O O Hf O O O O Hf Hf O Hf Hf Hf O O O Hf O O O O O Hf Li Sn O Sn O O O Li O", "tags": "011101000101001110010010000011001100010010101110111010100001101011110111112211121121222211222112111112122111222222221111121112121221121222211222111111111", "positions_angstrom": [[2.293, 9.936, 7.013], [7.762, 0.708, 10.038], [4.441, 5.748, 15.064], [3.087, 5.112, 10.82], [10.026, 10.475, 7.218], [7.253, 7.348, 13.012], [7.614, 9.796, 5.909], [3.198, 8.731, 6.418], [0.568, 2.601, 8.486], [3.765, 2.71, 10.177], [9.346, 1.275, 5.121], [3.882, 1.288, 10.928], [1.461, 1.271, 8.494], [9.196, 4.045, 5.253], [8.105, 4.457, 13.122], [6.642, 6.069, 9.635], [5.319, 9.055, 12.527], [6.15, 9.936, 8.065], [1.002, 10.329, 7.912], [9.301, 3.379, 13.13], [3.392, 6.002, 7.295], [3.493, 7.612, 7.571], [0.258, 4.107, 12.888], [0.441, 7.893, 5.618], [5.853, 1.203, 6.103], [0.282, 7.858, 7.26], [1.754, 5.787, 7.361], [6.083, 5.442, 6.56], [6.219, 7.493, 10.478], [5.106, 0.428, 10.342], [0.398, 6.431, 8.07], [9.341, 2.633, 6.042], [8.1, 5.656, 9.918], [5.944, 5.248, 14.72], [2.081, 8.043, 5.346], [0.166, 2.857, 6.944], [4.703, 9.292, 5.937], [3.066, 4.065, 9.532], [6.062, 10.117, 6.448], [10.09, 9.16, 5.037], [2.606, 8.847, 14.129], [6.029, 2.026, 8.564], [4.561, 5.09, 11.598], [9.2, 10.286, 5.813], [1.04, 9.444, 9.274], [1.537, 3.711, 9.155], [1.137, 10.151, 10.714], [9.614, 5.577, 7.474], [10.247, 0.392, 10.999], [4.453, 2.659, 13.702], [9.754, 2.44, 9.438], [6.267, 6.156, 8.003], [4.788, 6.472, 12.432], [4.55, 5.86, 6.094], [2.452, 0.593, 10.932], [10.116, 6.56, 5.106], [7.469, 5.895, 5.787], [5.995, 3.833, 6.564], [8.076, 2.392, 7.022], [6.323, 0.588, 9.256], [4.215, 1.25, 12.69], [9.087, 5.544, 5.898], [9.112, 1.482, 10.594], [3.85, 4.76, 8.264], [1.423, 8.99, 11.769], [1.027, 4.177, 16.185], [5.612, 4.984, 10.396], [1.252, 8.366, 13.236], [6.465, 2.39, 7.046], [8.879, 2.324, 11.947], [0.516, 6.438, 9.633], [5.973, 7.595, 12.086], [6.293, 4.594, 18.19], [8.207, 0.302, 17.651], [4.57, 0.422, 19.954], [8.062, 1.684, 21.532], [1.403, 6.848, 15.936], [1.043, 5.77, 17.76], [2.892, 3.212, 16.642], [6.308, 2.835, 21.961], [5.775, 2.454, 14.576], [2.741, 8.324, 16.443], [9.809, 4.27, 20.43], [7.677, 2.175, 16.94], [4.57, 5.672, 19.948], [9.816, 0.393, 21.907], [1.059, 0.427, 19.949], [4.564, 6.931, 21.53], [10.449, 8.777, 14.025], [9.466, 2.734, 14.621], [9.818, 8.085, 21.959], [8.066, 8.4, 20.146], [4.567, 8.399, 20.141], [6.294, 10.18, 18.16], [7.879, 7.186, 15.979], [4.563, 1.684, 21.532], [3.183, 2.631, 14.692], [4.734, 6.128, 17.983], [10.093, 1.558, 17.437], [6.274, 3.474, 16.288], [4.227, 10.048, 15.838], [1.06, 1.685, 21.531], [9.822, 4.49, 18.228], [1.059, 3.151, 20.14], [1.062, 6.935, 21.526], [2.934, 9.626, 18.211], [9.876, 7.009, 17.667], [1.073, 5.363, 14.214], [6.319, 0.394, 21.904], [4.562, 3.146, 20.138], [2.812, 5.642, 21.892], [9.815, 9.522, 20.433], [8.058, 5.677, 19.949], [2.811, 4.265, 20.427], [8.06, 3.15, 20.142], [1.054, 5.675, 19.946], [2.839, 7.007, 18.008], [4.388, 4.717, 16.417], [3.124, 5.338, 14.292], [9.765, 8.149, 15.824], [6.324, 7.181, 18.158], [2.813, 8.082, 21.958], [4.827, 2.313, 17.195], [4.505, 0.449, 17.754], [9.81, 6.225, 14.676], [6.313, 5.642, 21.906], [1.011, 9.374, 16.418], [6.313, 8.084, 21.963], [9.529, 3.227, 16.527], [6.318, 9.517, 20.435], [8.07, 0.427, 19.951], [0.979, 0.207, 17.876], [7.994, 6.104, 17.762], [6.311, 4.269, 20.432], [8.592, 9.75, 16.105], [9.81, 2.836, 21.959], [2.813, 0.393, 21.9], [8.064, 6.932, 21.534], [2.812, 2.834, 21.958], [4.415, 7.174, 15.845], [9.777, 9.711, 18.429], [1.065, 8.402, 20.136], [9.809, 5.643, 21.902], [2.816, 9.518, 20.433], [9.704, 5.417, 10.444], [7.826, 5.983, 14.328], [2.475, 1.527, 17.513], [4.245, 9.936, 13.857], [4.58, 3.79, 12.569], [1.386, 6.803, 12.875], [8.023, 4.639, 16.21], [1.703, 6.618, 10.971], [2.661, 4.407, 18.307]]}, "structure_after_r2SCAN": {"cell_angstrom": [10.5, 10.5, 27.0], "elements": "O O Si O O O O Si Si O O Si O O O Si O O Si Si Si O O Si O O O Si O O Si Si O O O O O Si Si O O O Si Si O O Si O O Si O O O O O O O O O Si O Si Si O O O O Si Si O O Si O Hf O Hf O Hf Hf O O Hf Hf O O O O Hf O O O O O O O Hf O Hf O Hf O Hf O O Hf O O Hf O O O Hf O Hf O O O O O Hf O O O Hf O O O O Hf Hf O Hf Hf Hf O O O Hf O O O O O Hf Li Sn O Sn O O O Li O", "tags": "011101000101001110010010000011001100010010101110111010100001101011110111112211121121222211222112111112122111222222221111121112121221121222211222111111111", "positions_angstrom": [[2.293, 9.936, 7.013], [7.763, 0.627, 9.962], [4.218, 5.68, 14.884], [3.069, 5.083, 10.776], [10.026, 10.475, 7.218], [7.114, 7.366, 12.924], [7.614, 9.796, 5.909], [3.198, 8.731, 6.418], [0.568, 2.601, 8.486], [3.717, 2.67, 10.103], [9.346, 1.275, 5.121], [3.832, 1.243, 10.831], [1.461, 1.271, 8.494], [9.196, 4.045, 5.253], [7.846, 4.396, 12.998], [6.62, 6.105, 9.627], [5.135, 9.029, 12.442], [6.15, 9.936, 8.065], [1.002, 10.329, 7.912], [9.074, 3.357, 12.978], [3.392, 6.002, 7.295], [3.493, 7.612, 7.571], [0.001, 4.12, 12.699], [0.441, 7.893, 5.618], [5.853, 1.203, 6.103], [0.282, 7.858, 7.26], [1.754, 5.787, 7.361], [6.083, 5.442, 6.56], [6.05, 7.508, 10.407], [5.084, 0.405, 10.298], [0.398, 6.431, 8.07], [9.341, 2.633, 6.042], [8.093, 5.817, 9.973], [5.739, 5.184, 14.609], [2.081, 8.043, 5.346], [0.166, 2.857, 6.944], [4.703, 9.292, 5.937], [3.04, 4.044, 9.492], [6.062, 10.117, 6.448], [10.09, 9.16, 5.037], [2.413, 8.785, 14.037], [6.029, 2.026, 8.564], [4.536, 5.051, 11.542], [9.2, 10.286, 5.813], [0.984, 9.425, 9.244], [1.507, 3.73, 9.139], [1.079, 10.134, 10.671], [9.614, 5.577, 7.474], [10.222, 0.402, 11.012], [4.322, 2.586, 13.576], [9.744, 2.409, 9.414], [6.267, 6.156, 8.003], [4.688, 6.435, 12.394], [4.55, 5.86, 6.094], [2.418, 0.531, 10.867], [10.116, 6.56, 5.106], [7.469, 5.895, 5.787], [5.995, 3.833, 6.564], [8.076, 2.392, 7.022], [6.31, 0.577, 9.232], [4.112, 1.196, 12.586], [9.087, 5.544, 5.898], [9.067, 1.439, 10.529], [3.85, 4.76, 8.264], [1.361, 8.948, 11.691], [0.798, 4.111, 16.007], [5.631, 4.971, 10.384], [1.071, 8.313, 13.123], [6.465, 2.39, 7.046], [8.68, 2.274, 11.841], [0.525, 6.459, 9.629], [5.828, 7.595, 12.006], [6.048, 4.519, 18.019], [7.953, 0.229, 17.45], [4.31, 0.343, 19.764], [7.802, 1.605, 21.343], [1.205, 6.755, 15.763], [0.812, 5.698, 17.575], [2.657, 3.133, 16.449], [6.048, 2.756, 21.772], [5.614, 2.341, 14.48], [2.506, 8.254, 16.293], [9.548, 4.191, 20.24], [7.454, 2.119, 16.776], [4.31, 5.593, 19.758], [9.555, 0.315, 21.717], [0.799, 0.348, 19.759], [4.304, 6.853, 21.34], [10.249, 8.731, 13.872], [9.276, 2.707, 14.461], [9.558, 8.006, 21.77], [7.806, 8.321, 19.957], [4.307, 8.32, 19.951], [6.041, 10.116, 17.978], [7.642, 7.136, 15.83], [4.303, 1.605, 21.343], [3.016, 2.556, 14.519], [4.48, 6.046, 17.801], [9.844, 1.47, 17.253], [6.053, 3.416, 16.146], [4.003, 9.978, 15.708], [0.8, 1.606, 21.342], [9.585, 4.414, 18.056], [0.799, 3.072, 19.95], [0.802, 6.856, 21.337], [2.68, 9.56, 18.045], [9.652, 6.932, 17.48], [0.85, 5.311, 14.059], [6.059, 0.315, 21.714], [4.302, 3.067, 19.948], [2.552, 5.563, 21.702], [9.555, 9.443, 20.243], [7.798, 5.599, 19.76], [2.551, 4.186, 20.238], [7.8, 3.072, 19.952], [0.794, 5.596, 19.757], [2.591, 6.934, 17.86], [4.142, 4.647, 16.238], [2.912, 5.244, 14.107], [9.517, 8.113, 15.646], [6.074, 7.09, 17.984], [2.552, 8.003, 21.768], [4.581, 2.262, 17.049], [4.251, 0.399, 17.592], [9.59, 6.192, 14.515], [6.053, 5.563, 21.716], [0.763, 9.27, 16.268], [6.052, 8.005, 21.773], [9.3, 3.151, 16.366], [6.058, 9.438, 20.246], [7.81, 0.348, 19.761], [0.725, 0.13, 17.693], [7.764, 6.042, 17.592], [6.051, 4.19, 20.242], [8.331, 9.715, 15.884], [9.55, 2.757, 21.77], [2.552, 0.314, 21.71], [7.804, 6.853, 21.344], [2.551, 2.755, 21.768], [4.17, 7.098, 15.679], [9.512, 9.624, 18.231], [0.805, 8.323, 19.946], [9.549, 5.564, 21.712], [2.556, 9.439, 20.243], [9.687, 5.576, 10.536], [7.609, 5.931, 14.183], [2.222, 1.438, 17.286], [4.048, 9.886, 13.744], [4.531, 3.735, 12.486], [1.202, 6.756, 12.756], [7.81, 4.582, 16.049], [1.767, 6.654, 10.897], [2.426, 4.323, 18.121]]}, "run_times": ["melt and quench of 2 cells with the learned potential PET-MAD, 64 runs (153 atoms): 2,410 to 6,810 s each on 4 vCPUs (AMD EPYC, Intel Xeon).", "r²SCAN relaxation, 128 runs (153 atoms): 100 to 807 s each on 16 vCPUs (AMD EPYC, Intel Xeon).", "HSE06 single point, 4 runs (153 atoms): 536 to 932 s each on 16 vCPUs (AMD EPYC, Intel Xeon)."]}